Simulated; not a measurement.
{"formula": "CsAgPSe3", "space_group": "P2_1/c", "property": "lattice thermal conductivity", "of": {"temperature_K": 300}, "method": {"name": "the phonons' Boltzmann equation with three-phonon, four-phonon and isotope scattering, and wave-like tunnelling between branches, on forces from r²SCAN+rVV10", "program": "The DFT code, phono3py 4.13 and FourPhonon 1.3, with our own scripts for the force constants", "known_error": "In our test of r²SCAN near 300 K on 7 crystals with such strongly damped phonons, it was typically a factor of 1.4 from the measured value, and mostly too low."}, "notes": ["The crystal is taken as perfectly ordered, and any mixing of its elements on one kind of site, as in a solid solution, would usually lower the conductivity, and greatly if their masses differ widely.", "The conductivity is a mean over directions, for the perfect lattice as it is at 0 K, whether or not that survives to this temperature.", "The force constants were fitted to the forces in 70 randomly displaced supercells, with Born charges found by perturbation theory with r²SCAN.", "The strongest bonds set the cubic forces' share, which says little of a loosely held atom.", "The carriers' medians are weighted by the heat that each mode carries, and that of the free path needn't be the product of the other two. These medians follow whichever modes still carry the heat, so more scattering can raise them.", "Branches are counted from the lowest at each wavevector.", "The phonons' mesh has 225 wavevectors, and a listed mode's share of the heat is that of all its equivalent wavevectors together. The modes nearest Γ also stand for the longer waves that the mesh misses, so their shares, and those of the lowest frequencies, depend on the mesh. The four-phonon rates are sampled at random, so the lifetime and share of a mode that is scattered mostly that way can be far off.", "Tunnelling between branches is in the conductivity, and is left out of the shares of the heat and of the medians.", "An element's sites are numbered in the order in which the structure lists them.", "Wavevectors q are in the reciprocal axes of the conventional cell.", "The remaining notes are on the crystal's structure and ground state.", "r²SCAN+rVV10 puts Cu's and Ag's filled d levels too high, so such a compound's gap is typically 0.6 to 1.1 eV too narrow, and can close."], "caution": "Some of these results are doubtful; see the notes after them.", "values": {"conductivity_W_per_m_K": 0.38, "conductivity_by_axis_W_per_m_K": {"a": 0.5, "b": 0.35, "c": 0.39}, "principal_conductivities_W_per_m_K": [0.28, 0.35, 0.51], "isotopically_pure_conductivity_W_per_m_K": 0.38, "conductivity_in_100_nm_grains_W_per_m_K": 0.34, "conductivity_by_axis_within_one_100_nm_grain_W_per_m_K": {"a": 0.47, "b": 0.31, "c": 0.35}, "frequency_below_which_heat_is_carried_in_100_nm_grains_cm-1": {"50%": 22, "90%": 98}, "percent_of_heat_by_the_lowest_three_branches_in_100_nm_grains": 52, "lattice_thermal_diffusivity_mm2_per_s": 0.29, "isochoric_heat_capacity_MJ_per_m3_K": 1.31, "heat_carriers": {"median_free_path_nm": 6.9, "median_speed_km_per_s": 1.1, "median_lifetime_ps": 5.5, "percent_of_heat_capacity_that_carries_half_the_heat": 0.78}, "frequency_below_which_heat_is_carried_cm-1": {"50%": 18, "90%": 82}, "percent_of_heat_by_frequency_cm-1": {"0 to 20": 55, "20 to 40": 21, "40 to 60": 9, "60 to 80": 5, "80 to 100": 2, "100 to 120": 3, "120 to 140": 1, "140 to 160": 1, "over 160": 4}, "percent_of_heat_by_branch": {"1": 24, "2": 19, "3": 15, "4": 4, "5": 3, "6": 3, "7 to 72": 32}, "modes_that_carry_the_most_heat": [{"branch": 3, "at": "q = (0, 1/5, 0)", "equivalent_wavevectors": 2, "frequency_cm-1": 13, "speed_km_per_s": 2.4, "lifetime_ps": 27, "percent_of_heat": 4.5}, {"branch": 1, "at": "q = (1/9, 0, −1/5)", "equivalent_wavevectors": 2, "frequency_cm-1": 7, "speed_km_per_s": 1.2, "lifetime_ps": 63, "percent_of_heat": 3.8}, {"branch": 2, "at": "q = (1/9, 1/5, 0)", "equivalent_wavevectors": 4, "frequency_cm-1": 13, "speed_km_per_s": 2.0, "lifetime_ps": 13, "percent_of_heat": 3.2}, {"branch": 3, "at": "q = (0, 0, 1/5)", "equivalent_wavevectors": 2, "frequency_cm-1": 17, "speed_km_per_s": 2.0, "lifetime_ps": 21, "percent_of_heat": 3.2}, {"branch": 1, "at": "q = (1/9, 1/5, −1/5)", "equivalent_wavevectors": 4, "frequency_cm-1": 10, "speed_km_per_s": 1.5, "lifetime_ps": 21, "percent_of_heat": 3.1}, {"branch": 3, "at": "q = (1/9, 0, 0)", "equivalent_wavevectors": 2, "frequency_cm-1": 16, "speed_km_per_s": 2.3, "lifetime_ps": 13, "percent_of_heat": 2.7}, {"branch": 2, "at": "q = (0, 1/5, 0)", "equivalent_wavevectors": 2, "frequency_cm-1": 9, "speed_km_per_s": 1.6, "lifetime_ps": 26, "percent_of_heat": 2.1}, {"branch": 2, "at": "q = (0, 1/5, 1/5)", "equivalent_wavevectors": 4, "frequency_cm-1": 10, "speed_km_per_s": 1.6, "lifetime_ps": 12, "percent_of_heat": 1.8}], "heat_capacity_weighted_anharmonic_linewidth_percent_of_frequency": 5.4, "that_linewidth_without_four_phonon_scattering_percent": 3.5, "cubic_forces_at_classical_thermal_displacements_percent_of_harmonic": 20, "four_phonon_percent_of_heat_carrying_phonons_scattering": 23, "tunnelling_percent_of_conductivity": 32}, "structure": {"cell": {"a": 6.784, "b": 12.468, "c": 10.251, "beta": 125.39}, "sites": [["Cs", "4e", 0.2425, 0.1676, 0.4877], ["Ag", "4e", 0.1801, 0.561, 0.639], ["P", "4e", 0.3468, 0.5409, 0.3834], ["Se", "4e", 0.0672, 0.0829, 0.7469], ["Se", "4e", 0.2379, 0.6808, 0.457], ["Se", "4e", 0.4926, 0.5922, 0.2514]], "relaxed_in": "r²SCAN+rVV10", "starting_structure": "a calculated one from the Materials Project"}, "ground_state": {"method": "r²SCAN+rVV10", "program": "dft", "energy_above_hull_meV_per_atom": 0, "magnetic_order": "none"}, "notes_on_the_results": {"notes": ["The direction of the lowest principal value lies 7° from the normal to a and b.", "The conductivity would be 28% higher without four-phonon scattering, and unchanged in the relaxation-time approximation.", "Our own correction for the longest sound waves, which phono3py's mesh samples poorly, gives 11% of the conductivity.", "The grains' walls are taken to scatter every phonon. The conductivity in grains includes 0.12 W/(m K) of tunnelling, which was calculated again with the walls' scattering added to the modes' widths. The values by axis within one grain include tunnelling.", "Tunnelling isn't calculated again for the mean values without four-phonon scattering and with one isotope of each element, but is held at 0.12 W/(m K).", "By the fitted force constants, the lowest optical mode at Γ is 24 cm⁻¹, with 58% of its kinetic energy on Ag and 36% on Se (22% on Se3 and 13% on Se2); and the lowest mode of the waves that double the cell, at q = (0, 1/2, 0), is 15 cm⁻¹, moving the atoms mostly along a, with 46% of its kinetic energy on Se (16% on Se3 and 16% on Se1), 27% on Cs and 21% on Ag. Under 40 cm⁻¹ the fit can be off by tens of cm⁻¹, and can hide a weak instability. A mode can be low because its atoms are heavy, so these shares needn't show which atom is held most loosely.", "At 300 K its phonons are strongly damped. Heat then also shifts their frequencies, which is left out, and can change the value by a third or more.", "A separate calculation of its harmonic spectrum, by frozen waves, found no imaginary mode at its own wavevectors."]}, "run_times": {"this_property": ["Drawing of randomly displaced supercells: 2 s on 4 vCPUs (AMD EPYC).", "r²SCAN+rVV10 single point, 74 runs: from 18 s (72 atoms, 4 k-points) to 4.0 min (72 atoms, 12 k-points) on 16 vCPUs (Intel Xeon), summing to 69 min.", "r²SCAN DFPT permittivity and Born charges with their ground state (24 atoms, 24 k-points, further k-points of its own for the field's response): 5.5 min on 4 vCPUs (Intel Xeon 6975P-C).", "phono3py and FourPhonon, phonon Boltzmann transport with three-phonon scattering and randomly sampled four-phonon processes, after a fit of force constants to given forces (24 atoms, 225 three-phonon q-points): 8.6 min on 16 vCPUs (Intel Xeon).", "Together these used 21 vCPU-hours."]}}